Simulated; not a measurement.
{"formula": "CdSe", "space_group": "P6_3mc", "property": "a dopant's or impurity's charge states, levels and formation energy", "of": {"defect": "Cr on Cd's site"}, "series": ["Guests on Cd's site in CdSe (P6_3mc)", "Cr on Cd's site in different crystals"], "results": {"r²SCAN+rVV10": {"method": {"name": "r²SCAN+rVV10 supercell at one k-point, searched from several starting structures in PBEsol, corrected for its size, and set against HSE06's band edges, with the energies of the states that are stable or nearly so from a larger supercell of 96 atoms at four k-points", "program": "VASP 6.6.1 for the supercells and the alignment of the band edges, and our DFT code for the host's permittivities, gap in HSE06 and competing phases, with our own scripts for the search, the relaxations and the size correction", "known_error": "As it's run here, against 45 measured levels of 3d metals on a site (19 in Si or Ge), this method was 0.21 eV off on average, or 17% of the gap (101% at worst), and mostly too high, where guessing mid-gap is 24% off. Any that it didn't find in the gap (8) count as at its edge. That missed our pass mark, since it often mistook the change from one guest to another. As it's run here, 30 levels of 3d metals were 0.19 eV from measured ones on average, or 22% of their mean depth, and mostly too high. Any that it didn't find in the gap (1) count as at its edge. The tests of the method as it's run here weren't blind: the calculation, and our rules for which values count, were refined after results on those cases had been seen, though nothing was fitted to them. With earlier builds and no larger supercell, a blind test passed our mark on 28 levels of Ti to Cu, nearly all in tetrahedral semiconductors, whose depths were 0.18 eV from measured ones on average (21% of the mean depth), though both in gaps of over 3.5 eV were 0.8 eV too high. Formation energies were checked only for 8 interstitial 3d metals in Si, and were 0.43 eV (16%) from measured ones on average, and mostly too low.", "formation_energies": "They are VASP's, all raised by 0.07 eV, which is our DFT code's difference from it on single points at a charge of 0, each with its own elements. That is because VASP's PAW files here are lighter."}, "values": {"host_band_gap_in_HSE06_eV": 1.58, "stable_charges": [2, 1, 0], "transition_levels": [{"charges": "+2/+1", "above_valence_band_eV": 0.09, "below_conduction_band_eV": 1.49}, {"charges": "+1/0", "above_valence_band_eV": 0.75, "below_conduction_band_eV": 0.83}], "formation_energy_with_fermi_level_at_valence_band_top_eV": {"+2": 0.12, "+1": 0.21, "0": 0.96, "-1": 2.88}, "formation_energy_with_fermi_level_in_mid_gap_eV": 0.96, "growth_for_these_energies": {"favours_the_defect": "most", "chemical_potentials_from_elements_at_0_K_eV": {"Cr": -0.02, "Cd": 0.0}, "in_equilibrium_with": ["elemental Cd", "solid CdCr₂Se₄ from the Materials Project"]}, "unpaired_electrons": {"+2": 2, "+1": 3, "0": 4}, "capture_of_a_carrier": {"check_of_the_relaxation_energy": {"method": "r²SCAN+rVV10 in VASP, on its own structures, corrected for each cell's size", "in_the_first_supercell_at_one_k_point_eV": 0.29, "in_96_atoms_with_four_k_points_eV": 0.3}, "charge_before": 1, "captures": "electron", "zero_phonon_line_eV": 0.83, "relaxation_energy_eV": 0.29, "mean_phonon_energy_meV": 21, "huang_rhys_factor": 14.2, "classical_barrier_to_nonradiative_capture_eV": 0.25, "emission_peak_if_radiative_eV": 0.54, "emission_width_at_300_K_eV": 0.3}}, "bader_charges": {"method": "Bader's partition of r²SCAN+rVV10's density in our DFT code, on VASP's structures and spins, in units of e. They are usually much smaller than formal charges.", "by_the_cell's_charge": {"+2": {"guest": 1.29, "atom_that_it_replaces": 0.82, "nearest_neighbours": [{"element": "Se", "count": 4, "mean_charge": -0.76, "in_the_perfect_crystal": -0.82}]}, "+1": {"guest": 1.27, "atom_that_it_replaces": 0.82, "nearest_neighbours": [{"element": "Se", "count": 4, "mean_charge": -0.84, "in_the_perfect_crystal": -0.82}]}, "0": {"guest": 1.13, "atom_that_it_replaces": 0.82, "nearest_neighbours": [{"element": "Se", "count": 4, "mean_charge": -0.89, "in_the_perfect_crystal": -0.82}]}}}, "second_code": {"method": "Our DFT code repeated the stable states in r²SCAN+rVV10 as single points on VASP's structures and spins, with its own PAW files and its own energies of the elements. It then searched each for a lower electronic state, with the spin free and the atoms held. The structures, the band edges, any change in a larger supercell and any hydrogen-like estimate are taken from the first calculation, so those aren't checked.", "levels_above_valence_band": {"(+2/+1)": {"VASP_eV": 0.09, "dft_eV": 0.12, "difference_as_percent_of_the_gap": 2.0}, "(+1/0)": {"VASP_eV": 0.75, "dft_eV": 0.78, "difference_as_percent_of_the_gap": 1.5}}, "formation_energy_from_the_elements_in_mid_gap": {"VASP_eV": 0.87, "dft_eV": 0.94, "difference_as_percent": 8.3}, "search_by_charge": {"+2": "It found no state more than 0.05 eV lower.", "+1": "It found no state more than 0.05 eV lower.", "0": "It found no state more than 0.05 eV lower."}}}, "HSE06": {"method": {"name": "HSE06 supercell at one k-point, with the atoms relaxed from where r²SCAN+rVV10 left them after a search in PBEsol, and corrected for its size, with r²SCAN+rVV10's changes of energy in a larger supercell of 96 atoms at four k-points", "program": "Our DFT code, after the semilocal runs in VASP 6.6.1, with our own scripts for the search, the relaxations and the size correction", "known_error": "As it's run here, against 45 measured levels of 3d metals on a site (19 in Si or Ge), this method was 0.18 eV off on average, or 16% of the gap (101% at worst), where guessing mid-gap is 24% off. Any that it didn't find in the gap (7) count as at its edge. That missed our pass mark, since it often mistook the change from one guest to another. As it's run here, 30 levels of 3d metals were 0.18 eV from measured ones on average, or 21% of their mean depth. Any that it didn't find in the gap (5) count as at its edge. The tests of the method as it's run here weren't blind: the calculation, and our rules for which values count, were refined after results on those cases had been seen, though nothing was fitted to them."}, "values": {"host_band_gap_eV": 1.58, "stable_charges": [1, 0], "transition_levels": [{"charges": "+1/0", "above_valence_band_eV": 0.41, "below_conduction_band_eV": 1.18}], "capture_of_a_carrier": {"check_of_the_relaxation_energy": {"method": "r²SCAN+rVV10 in VASP, on its own structures, corrected for each cell's size", "in_the_first_supercell_at_one_k_point_eV": 0.29, "in_96_atoms_with_four_k_points_eV": 0.3}, "charge_before": 1, "captures": "electron", "zero_phonon_line_eV": 1.18, "relaxation_energy_eV": 0.37, "mean_phonon_energy_meV": 22, "huang_rhys_factor": 16.7, "classical_barrier_to_nonradiative_capture_eV": 0.45, "emission_peak_if_radiative_eV": 0.81, "emission_width_at_300_K_eV": 0.33}}}, "DD-RSH-CAM": {"method": {"name": "DD-RSH-CAM supercell at one k-point, with the atoms relaxed from where r²SCAN+rVV10 left them after a search in PBEsol, and also from where the other hybrid did, and corrected for its size, with r²SCAN+rVV10's changes of energy in a larger supercell of 96 atoms at four k-points", "program": "Our DFT code, after the semilocal runs in VASP 6.6.1, with our own scripts for the search, the relaxations and the size correction", "known_error": "As it's run here, against 42 measured levels of 3d metals on a site (19 in Si or Ge), this method was 0.23 eV off on average, or 19% of the gap (89% at worst), where guessing mid-gap is 24% off. Any that it didn't find in the gap (7) count as at its edge. That missed our pass mark, since it often mistook the change from one guest to another. It gave no value for 3 more. As it's run here, 27 levels of 3d metals were 0.44 eV from measured ones on average, or 51% of their mean depth. We count that as a miss. Any that it didn't find in the gap (7) count as at its edge. It gave no value for 3 more, which may be the harder ones. The tests of the method as it's run here weren't blind: the calculation, and our rules for which values count, were refined after results on those cases had been seen, though nothing was fitted to them."}, "values": {"host_band_gap_eV": 2.1, "stable_charges": [1, 0], "transition_levels": [{"charges": "+1/0", "above_valence_band_eV": 0.22, "below_conduction_band_eV": 1.88}], "capture_of_a_carrier": {"check_of_the_relaxation_energy": {"method": "r²SCAN+rVV10 in VASP, on its own structures, corrected for each cell's size", "in_the_first_supercell_at_one_k_point_eV": 0.29, "in_96_atoms_with_four_k_points_eV": 0.3}, "charge_before": 1, "captures": "electron", "zero_phonon_line_eV": 1.88, "relaxation_energy_eV": 0.43, "mean_phonon_energy_meV": 23, "huang_rhys_factor": 18.8, "classical_barrier_to_nonradiative_capture_eV": 1.23, "emission_peak_if_radiative_eV": 1.45, "emission_width_at_300_K_eV": 0.36}}}}, "agreement": "The functionals r²SCAN+rVV10, HSE06 and DD-RSH-CAM agree that this defect can turn positive (a donor level), but not on its charges: in r²SCAN+rVV10 it is stable at a charge of +2, +1 and 0; in HSE06 and DD-RSH-CAM at +1 and 0. A level counts here however deep it is, and needn't dope the crystal. The one level that can be compared is (+1/0): r²SCAN+rVV10, HSE06 and DD-RSH-CAM put it 47%, 26% and 10% of the way up their gaps, and differ by 37% of the gap. These results aren't independent: the hybrids start from r²SCAN+rVV10's structures and spins, or from each other's, and try no other charge, and r²SCAN+rVV10 takes HSE06's band edges.", "formation_energy_from_the_elements_in_mid_gap": {"about": "The guest comes from its element at 0 K, and any atom that it replaces returns to its own, so no compound limits their chemical potentials. The Fermi level is in the middle of HSE06's gap, and each method has its own lowest charge there. The elements have r²SCAN's structures and magnetic orders in each method, but for weak moments and moves worth under 0.05 eV, and any change that r²SCAN found in a larger supercell is added in each. Unless it's noted otherwise, the r²SCAN and rev-vdW-DF2 values are VASP's, shifted by our DFT code's difference from it on single points in r²SCAN. The HSE06 value comes from the same code and supercells as its levels, with no dispersion forces. The rev-vdW-DF2 value comes from single points in VASP on r²SCAN's structures and spins, at each charge within 0.5 eV of the lowest in r²SCAN. HSE06's and rev-vdW-DF2's formation energies haven't been checked against measurements. The charge in mid-gap is 0 in r²SCAN+rVV10, 0 in HSE06, +1 in rev-vdW-DF2. HSE06's value rests on elemental Cr, and a hybrid is poorly suited to a magnetic metal.", "r²SCAN+rVV10": {"program": "VASP, shifted towards our DFT code", "charge": 0, "energy_eV": 0.94}, "HSE06": {"program": "our DFT code", "charge": 0, "energy_eV": 0.39, "by_charge_with_fermi_level_at_valence_band_top_eV": {"+1": -0.01, "0": 0.39}}, "rev-vdW-DF2": {"program": "VASP, shifted towards our DFT code", "charge": 1, "energy_eV": 1.15}, "agreement": {"on_the_sign": "they agree", "spread_eV": 0.76, "spread_as_percent_of_the_mean_size": 92}}, "explaining_quantities": {"about": "These are for the first supercell, and the charges that came out stable, except those whose energy is only an estimate. Each functional relaxes from the last one's structure, and stops once it's predicted to gain under 8 meV more (16 in r²SCAN, after its first step), so distances may be a few hundredths of an Å off its own minimum, or still the last one's. One k-point can split bonds that should be equal, by as much as 6% for a soft centre in a narrow gap, and so a splitting of that size doesn't show a real distortion. A guest's move off its site may be false too. Orbitals are Kohn–Sham ones at the supercell's one k-point, which misses the band edges, and count from that functional's own valence-band top with no correction for the cell's charge, so they aren't transition levels. The nearest atoms needn't all be bonded.", "host_band_edges_on_r²SCAN+rVV10's_structure_with_the_mean_potentials_aligned": {"r²SCAN+rVV10": {"valence_band_top_eV": 0.0, "conduction_band_bottom_eV": 1.07}, "HSE06": {"valence_band_top_eV": -0.29, "conduction_band_bottom_eV": 1.3}}, "host_static_permittivity_in_r²SCAN_principal_values": [9.4, 9.4, 9.9], "r²SCAN+rVV10": {"moments_and_shares": "within VASP's atomic spheres", "nearest_atoms_of_the_replaced_atom_Å": {"Se": [2.64, 2.64, 2.64, 2.65]}, "by_charge": {"+2": {"no_atom_moved_in_this_functional": true, "nearest_atoms_Å": {"Se": [2.36, 2.36, 2.37, 2.37]}, "guest_off_its_site_Å": 0.01, "largest_move_of_a_host_atom_Å": 0.29, "the_cell's_moment_μB": 2, "moment_on_the_guest_μB": 2.38, "highest_filled_orbital": {"eV": -0.32, "percent_on_the_guest": 1}, "lowest_empty_orbital": {"eV": 0.4, "percent_on_the_guest": 60}}, "+1": {"nearest_atoms_Å": {"Se": [2.44, 2.45, 2.45, 2.47]}, "guest_off_its_site_Å": 0.07, "largest_move_of_a_host_atom_Å": 0.25, "the_cell's_moment_μB": 3, "moment_on_the_guest_μB": 2.89, "highest_filled_orbital": {"eV": -0.01, "percent_on_the_guest": 49}, "lowest_empty_orbital": {"eV": 0.69, "percent_on_the_guest": 66}}, "0": {"nearest_atoms_Å": {"Se": [2.52, 2.52, 2.53, 2.54]}, "guest_off_its_site_Å": 0.03, "largest_move_of_a_host_atom_Å": 0.17, "the_cell's_moment_μB": 4, "moment_on_the_guest_μB": 3.37, "highest_filled_orbital": {"eV": 0.67, "percent_on_the_guest": 68}, "lowest_empty_orbital": {"eV": 1.27, "percent_on_the_guest": 75}}}}, "HSE06": {"moments_and_shares": "Hirshfeld's and Voronoi's, in our DFT code", "nearest_atoms_of_the_replaced_atom_Å": {"Se": [2.64, 2.64, 2.64, 2.65]}, "by_charge": {"+1": {"nearest_atoms_Å": {"Se": [2.45, 2.45, 2.46, 2.47]}, "guest_off_its_site_Å": 0.09, "largest_move_of_a_host_atom_Å": 0.25, "the_cell's_moment_μB": 3, "moment_on_the_guest_μB": 3.16, "highest_filled_orbital": {"eV": -0.3, "percent_on_the_guest": 1}, "lowest_empty_orbital": {"eV": 1.23, "percent_on_the_guest": 55}}, "0": {"nearest_atoms_Å": {"Se": [2.54, 2.54, 2.56, 2.56]}, "guest_off_its_site_Å": 0.01, "largest_move_of_a_host_atom_Å": 0.15, "the_cell's_moment_μB": 4, "moment_on_the_guest_μB": 3.74, "highest_filled_orbital": {"eV": 0.15, "percent_on_the_guest": 30}, "lowest_empty_orbital": {"eV": 2.31, "percent_on_the_guest": 70}}}}, "DD-RSH-CAM": {"moments_and_shares": "Hirshfeld's and Voronoi's, in our DFT code", "nearest_atoms_of_the_replaced_atom_Å": {"Se": [2.64, 2.64, 2.64, 2.65]}, "by_charge": {"+1": {"nearest_atoms_Å": {"Se": [2.46, 2.47, 2.47, 2.48]}, "guest_off_its_site_Å": 0.1, "largest_move_of_a_host_atom_Å": 0.24, "the_cell's_moment_μB": 3, "moment_on_the_guest_μB": 3.21, "highest_filled_orbital": {"eV": -0.3, "percent_on_the_guest": 1}, "lowest_empty_orbital": {"eV": 1.8, "percent_on_the_guest": 57}}, "0": {"nearest_atoms_Å": {"Se": [2.57, 2.57, 2.58, 2.59]}, "guest_off_its_site_Å": 0.01, "largest_move_of_a_host_atom_Å": 0.12, "the_cell's_moment_μB": 4, "moment_on_the_guest_μB": 3.79, "highest_filled_orbital": {"eV": -0.11, "percent_on_the_guest": 7}, "lowest_empty_orbital": {"eV": 3.21, "percent_on_the_guest": 1}}}}}, "structure": {"host": {"relaxed_in": "r²SCAN+rVV10", "relaxed_by": "our DFT code", "cell": {"a": 4.316, "c": 7.043}, "sites": [["Cd", "2b", "1/3", "2/3", 0], ["Se", "2b", "1/3", "2/3", 0.3757]], "starting_structure": "a measured one from the Crystallography Open Database"}, "defect_in_r²SCAN+rVV10": {"supercell_vectors_Å": [[8.633, 0.0, -7.043], [-4.316, 7.476, -7.043], [4.316, 7.476, 7.043]], "the_16_nearest_atoms_from_the_guest_by_charge_Å": {"+2": [["Se", 0.02, 2.23, -0.79], ["Se", 1.93, -1.12, -0.77], ["Se", 0.01, -0.02, 2.37], ["Se", -1.94, -1.11, -0.79], ["Cd", -0.01, 2.51, 3.49], ["Cd", 0.02, 2.44, -3.55], ["Cd", -2.17, -1.27, 3.5], ["Cd", 2.12, -1.25, -3.53], ["Cd", -4.31, 0.02, 0.05], ["Cd", -2.13, -1.23, -3.55], ["Cd", 2.2, 3.72, 0.05], ["Cd", -2.2, 3.72, -0.01], ["Cd", -2.13, -3.76, -0.01], ["Cd", 2.2, -1.26, 3.5], ["Cd", 4.33, 0.04, 0.0], ["Cd", 2.13, -3.77, 0.05]], "+1": [["Se", -0.07, 0.0, 2.44], ["Se", -2.02, -1.16, -0.75], ["Se", -0.13, 2.34, -0.72], ["Se", 1.94, -1.31, -0.77], ["Cd", -0.05, 2.43, -3.44], ["Cd", 4.22, -0.04, -0.01], ["Cd", 2.09, 3.69, 0.07], ["Cd", 2.1, -1.26, 3.48], ["Cd", 2.08, -1.3, -3.48], ["Cd", -2.17, -1.24, -3.48], ["Cd", -0.08, 2.48, 3.5], ["Cd", -2.21, -1.28, 3.5], ["Cd", -4.34, -0.01, 0.06], ["Cd", -2.19, -3.76, -0.01], ["Cd", 2.1, -3.85, 0.07], ["Se", -0.03, -0.02, -4.4]], "0": [["Se", -2.05, -1.14, -0.93], ["Se", -0.11, 2.39, -0.81], ["Se", 2.03, -1.27, -0.82], ["Se", 0.07, 0.07, 2.54], ["Cd", -2.1, -1.18, 3.46], ["Cd", -2.15, -3.66, -0.06], ["Cd", 2.08, 3.7, -0.01], ["Cd", 4.24, -0.02, -0.03], ["Cd", 2.14, -1.24, -3.48], ["Cd", -0.02, 2.49, -3.47], ["Cd", -4.28, 0.01, -0.01], ["Cd", 2.16, -1.22, 3.5], ["Cd", -0.01, 2.52, 3.51], ["Cd", 2.15, -3.78, 0.01], ["Cd", -2.16, -1.21, -3.57], ["Cd", -2.22, 3.77, -0.02]]}}}, "notes": {"on all the methods": ["Charges from +4 to −2 were calculated, in a supercell of 48 atoms whose images lie 11.1 Å apart. There, at one mean-value k-point, away from Γ, VASP relaxed 58 defect structures with PBEsol, and then, with r²SCAN+rVV10, the best at each charge that the defect held. A relaxation stops, often at its first step in the second functional, once it is predicted to gain under 4 meV more in the first or 8 meV in the second (16 after its first step), and that gain is counted. One that runs out of steps may have up to 50 meV left. The size correction (after Kumagai and Oba) uses a static permittivity of 9.4 to 10.0 by axis. Of the structures in PBEsol, 16 began from random distortions, at charges of +2, +1, 0 and −1. Where PBEsol left other forms near the best there, the lowest few were relaxed in r²SCAN+rVV10 too. That stage found no clearly lower state that is counted.", "Only the nearest neighbours are listed, so longer bonds may be left out.", "Every value leaves out spin–orbit coupling, which in r²SCAN+rVV10 narrows the host's gap by 0.12 eV (11%).", "The host was relaxed with its symmetry kept. On a coarser k-mesh that both codes took, VASP's gap with the supercell's PAW files differs from our DFT code's in HSE06 by −0.005 eV (−0.3%), and in DD-RSH-CAM by +0.011 eV (+0.5%).", "DD-RSH-CAM's share of exact exchange comes from the electronic permittivity in r²SCAN, and wasn't made self-consistent. Fitted to the screening in the random-phase approximation on r²SCAN's bands, its inverse range is 1.19 Å⁻¹.", "The search can still miss a lower structure. In 91 settled defects of a random sample, twelve further random starting structures at each charge that they held lowered the least energy at some Fermi level by over 0.1 eV in 11, in r²SCAN's first supercell. The median of those falls was 0.4 eV (17% of the gap), and the largest 1.9 eV. Counting unstable charges too, 27 of 424 states fell by over 0.1 eV. This record's values include no such further random structures.", "To scale any error here, 0.1 eV is 6.3% of this crystal's gap in HSE06. The tests and other runs of ours that the methods' notes cite mostly used earlier builds of the programs."], "on r²SCAN+rVV10": ["Aligned by the mean electrostatic potential, HSE06's valence-band top lies 0.29 eV below r²SCAN+rVV10's, and its conduction-band bottom 0.22 eV above r²SCAN+rVV10's, whose gap is 1.07 eV with the supercell's settings. Unless it is said below, a deep level stays put while those edges move, so its depth changes by that edge's shift.", "With r²SCAN+rVV10, VASP also relaxed the states that are stable or nearly so in a larger supercell, of 96 atoms whose images lie 14.1 Å apart, and corrected them likewise. That changed their energies by 0.00 eV at +2, +0.07 eV at +1 and +0.03 eV at 0. In that cell they and the perfect crystal were last relaxed with four k-points in place of one, which by itself changed their energies by up to 0.03 eV. The results include those changes, while the structures and the relaxation that follows a capture are the first cell's. Any other charge takes the change of the nearest one that was repeated. Counting from the valence-band top, the first cell alone gave (+2/+1) at 0.02 eV; (+1/0) at 0.79 eV.", "No negative state was found to be stable in the gap (though the crossing (0/−1) lies only 0.34 eV inside the conduction band).", "At a charge of +2, with two unpaired electrons and 82% of the atoms' spin on one Cr, it has 4 Se at 2.37 Å, where Cd had 4 Se at 2.64 Å. At a charge of +1, with three unpaired electrons and 90% of the atoms' spin on one Cr, it has 4 Se at 2.45 Å, where Cd had 4 Se at 2.64 Å. At a charge of 0, with four unpaired electrons and 94% of the atoms' spin on one Cr, it has 4 Se at 2.53 Å, where Cd had 4 Se at 2.64 Å.", "At a charge of +1 the defect can capture an electron from the conduction-band bottom, which frees 0.83 eV. The atoms then move, by 3.2 amu^½ Å in mass-weighted distance, and give 0.29 eV to phonons, so the emission peaks at 0.54 eV. Of that relaxation, 0.09 eV is the correction for the cell's size, mostly for the ions' polarisation beyond it. The motion and its forces are only those within the cell. By the forces that set off that motion, the phonons' mean energy is 21 meV, and so the Huang–Rhys factor is 14. That makes the band 0.18 eV wide at half its height in the cold, and 0.30 eV at 300 K. The two states' parabolas cross 0.25 eV up, which is the classical barrier to capture without light. Any error in HSE06's gap passes into these energies. Stiff modes rule the phonons' mean energy, so the Huang–Rhys factor is a lower bound. This isn't the light of a transition within Cr's own d or f shells, which wasn't calculated. In our tests of an earlier version of this method in GaN, emission peaks were 0.15 to 0.9 eV too low, or 4 to 26% of its gap.", "Where Cr has a partly filled d or f shell, its levels are less sure, since r²SCAN misplaces such a shell. That near the valence-band top, and at so high a charge, (+2/+1) may not lie in the gap at all, given the error of the correction for the cell's size.", "No formation energy is given at a charge of +4, where the spin that lay lowest in PBEsol had some of its charge in a band, so that the one that was kept may be an excited state.", "The level (+2/+1) lies inside r²SCAN's own valence band, and would leave the gap if it moved with that edge to HSE06's.", "The chemical potentials rest on energies at 0 K in r²SCAN+rVV10, by our DFT code, of the elements, the host and any competing phases, each relaxed within its symmetry and searched for lower magnetic states in small cells. Those phases were picked from lists of known and predicted crystals by earlier calculations and learned potentials' estimates, so one may have been missed. Unmeasured cells that seem to be only the host with a little of the guest weren't counted."], "on HSE06": ["Our DFT code then relaxed the perfect cell and six of the defect's structures in HSE06, on the same lattice but without dispersion forces. The perfect cell's atoms hardly moved. The valence-band top and the gap of 1.58 eV are HSE06's by our DFT code for the crystal's own cell, whose atoms were relaxed likewise, but on a k-mesh and with its symmetry kept. That hardly changed the gap.", "At each structure's end our DFT code searched for a lower electronic state, with the net spin free. The atoms were held in that search, so it can miss a state that is lower only once they have moved. At a charge of +4 it found a state 0.08 eV lower, with a net moment of 0.0 μB, which isn't counted, since a carrier is in a band or a wide orbital there, which gains too much by exchange with itself in so small a cell.", "With r²SCAN+rVV10, VASP also relaxed the states that are stable or nearly so in a larger supercell, of 96 atoms whose images lie 14.1 Å apart, and corrected them likewise. That changed their energies by 0.00 eV at +2, +0.07 eV at +1 and +0.03 eV at 0. In that cell they and the perfect crystal were last relaxed with four k-points in place of one, which by itself changed their energies by up to 0.03 eV. HSE06 wasn't run in that cell, and its energies at those charges are given the same changes. Any other charge takes the change of the nearest one that was repeated.", "As the Fermi level rises through the gap, the defect's charge goes from +1 to 0. (+1/0) lies 0.41 eV above the valence-band top and 1.18 eV below the conduction-band bottom. No negative state was found to be stable in the gap.", "Counting from the valence-band top, the study from r²SCAN+rVV10's energies, in the same gap, has (+2/+1) at 0.09 eV; (+1/0) at 0.75 eV.", "At a charge of +1, with three unpaired electrons and 92% of the atoms' spin on one Cr, it has 4 Se at 2.46 Å, where Cd had 4 Se at 2.64 Å. At a charge of 0, with four unpaired electrons and 93% of the atoms' spin on one Cr, it has 4 Se at 2.55 Å, where Cd had 4 Se at 2.64 Å.", "The defect's own relaxation in HSE06 gained 0.12 eV at +4, 0.01 eV at +2, 0.01 eV at +1, 0.01 eV at 0 and 0.02 eV at −1.", "At a charge of +1 the defect can capture an electron from the conduction-band bottom, which frees 1.18 eV. The atoms then move, by 3.6 amu^½ Å in mass-weighted distance, and give 0.37 eV to phonons, so the emission peaks at 0.81 eV. Of that relaxation, 0.09 eV is the correction for the cell's size, mostly for the ions' polarisation beyond it. The motion and its forces are only those within the cell. By the forces that set off that motion, the phonons' mean energy is 22 meV, and so the Huang–Rhys factor is 17. That makes the band 0.21 eV wide at half its height in the cold, and 0.33 eV at 300 K. The two states' parabolas cross 0.45 eV up, which is the classical barrier to capture without light. Any error in HSE06's gap passes into these energies. Stiff modes rule the phonons' mean energy, so the Huang–Rhys factor is a lower bound. This isn't the light of a transition within Cr's own d or f shells, which wasn't calculated. This hybrid's light, as it's calculated here, wasn't checked against measurement.", "Where Cr has a partly filled d or f shell, its levels are less sure, since its starting structures and spins come from semilocal functionals, and a hybrid too can misplace such a shell."], "on DD-RSH-CAM": ["Our DFT code then relaxed the perfect cell and seven of the defect's structures in DD-RSH-CAM, on the same lattice but without dispersion forces. The perfect cell's atoms hardly moved. The valence-band top and the gap of 2.10 eV are DD-RSH-CAM's by our DFT code for the crystal's own cell, whose atoms were relaxed likewise, but on a k-mesh and with its symmetry kept. That hardly changed the gap. DD-RSH-CAM's share of exact exchange falls from 100% at short range to 16% at long range, which is the inverse of the crystal's electronic permittivity, and is half way between at 0.4 Å.", "At each structure's end our DFT code searched for a lower electronic state, with the net spin free. The atoms were held in that search, so it can miss a state that is lower only once they have moved. For the states that count it found none more than 0.03 eV lower.", "At a charge of +2 the defect was also relaxed from the structure and spin that it has in HSE06, which gave no clearly lower state that it holds tightly.", "With r²SCAN+rVV10, VASP also relaxed the states that are stable or nearly so in a larger supercell, of 96 atoms whose images lie 14.1 Å apart, and corrected them likewise. That changed their energies by 0.00 eV at +2, +0.07 eV at +1 and +0.03 eV at 0. In that cell they and the perfect crystal were last relaxed with four k-points in place of one, which by itself changed their energies by up to 0.03 eV. DD-RSH-CAM wasn't run in that cell, and its energies at those charges are given the same changes. Any other charge takes the change of the nearest one that was repeated.", "As the Fermi level rises through the gap, the defect's charge goes from +1 to 0. (+1/0) lies 0.22 eV above the valence-band top and 1.88 eV below the conduction-band bottom. No negative state was found to be stable in the gap.", "Counting from the valence-band top, the study from r²SCAN+rVV10's energies, in HSE06's gap of 1.6 eV, has (+2/+1) at 0.09 eV; (+1/0) at 0.75 eV. That puts (+2/+1) 1.49 eV and (+1/0) 0.83 eV below HSE06's conduction-band bottom.", "At a charge of +1, with three unpaired electrons and 92% of the atoms' spin on one Cr, it has 4 Se at 2.47 Å, where Cd had 4 Se at 2.64 Å. At a charge of 0, with four unpaired electrons and 95% of the atoms' spin on one Cr, it has 4 Se at 2.58 Å, where Cd had 4 Se at 2.64 Å.", "In DD-RSH-CAM some of the charge is in a band at a charge of +4 and +2, so those are left out.", "The defect's own relaxation in DD-RSH-CAM gained 0.01 eV at +1, 0.04 eV at 0 and 0.04 eV at −1.", "At a charge of +1 the defect can capture an electron from the conduction-band bottom, which frees 1.88 eV. The atoms then move, by 3.8 amu^½ Å in mass-weighted distance, and give 0.43 eV to phonons, so the emission peaks at 1.45 eV. Of that relaxation, 0.09 eV is the correction for the cell's size, mostly for the ions' polarisation beyond it. The motion and its forces are only those within the cell. By the forces that set off that motion, the phonons' mean energy is 23 meV, and so the Huang–Rhys factor is 19. That makes the band 0.23 eV wide at half its height in the cold, and 0.36 eV at 300 K. The two states' parabolas cross 1.2 eV up, which is the classical barrier to capture without light. Any error in DD-RSH-CAM's gap passes into these energies. Stiff modes rule the phonons' mean energy, so the Huang–Rhys factor is a lower bound. This isn't the light of a transition within Cr's own d or f shells, which wasn't calculated. This hybrid's light, as it's calculated here, wasn't checked against measurement.", "Where Cr has a partly filled d or f shell, its levels are less sure, since its starting structures and spins come from semilocal functionals, and a hybrid too can misplace such a shell."]}, "run_times": ["HSE06 single point, with a search for lower states, in our DFT code, 2 runs (48 atoms): 529 to 1,192 s each on 8 vCPUs (Intel Xeon).", "HSE06 relaxation, with a search for lower states, in our DFT code, 7 runs (48 atoms): 148 to 1,926 s each on 8 vCPUs (AMD EPYC, Intel Xeon).", "HSE06 band edges of the host in our DFT code (4 atoms): 16 s on 16 vCPUs (Intel Xeon).", "HSE06 relaxation of the host's own cell in our DFT code (4 atoms): 55 s on 8 vCPUs (Intel Xeon).", "DD-RSH-CAM single point, with a search for lower states, in our DFT code, 2 runs (48 atoms): 553 to 1,429 s each on 8 vCPUs (AMD EPYC, Intel Xeon).", "DD-RSH-CAM relaxation, with a search for lower states, in our DFT code, 8 runs (48 atoms): 525 to 6,741 s each on 8 vCPUs (AMD EPYC, Intel Xeon).", "DD-RSH-CAM band edges of the host in our DFT code (4 atoms): 17 s on 16 vCPUs (Intel Xeon).", "DD-RSH-CAM relaxation of the host's own cell in our DFT code (4 atoms): 51 s on 8 vCPUs (Intel Xeon).", "HSE06 single point of a reference in our DFT code, 2 runs (2 atoms): 29 to 35 s each on 8 vCPUs (AMD EPYC).", "r²SCAN+rVV10 single point, with a search for lower states, in our DFT code, 4 runs (48 atoms): 109 to 424 s each on 8 vCPUs (AMD EPYC, Intel Xeon).", "r²SCAN+rVV10 single point of a reference in our DFT code, 2 runs (2 atoms): 5 to 6 s each on 8 vCPUs (AMD EPYC)."]}